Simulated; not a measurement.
{"formula": "Y2IrIn", "space_group": "P4/mmm", "property": "plasma frequency and Fermi velocity", "method": {"name": "r²SCAN", "program": "The DFT code and BoltzTraP2 26.3.1", "known_error": "In our tests on 28 metals, its plasma frequencies missed the measured ones by 13% in the median and were mostly too high, most of all in the magnets Fe and FeSn, at 1.7 and 2.6 times the measured."}, "notes": ["BoltzTraP2 interpolated the bands from 216 irreducible k-points. The sums over the Fermi surface are at 300 K, without spin–orbit coupling. The plasma frequency is Drude's, unscreened. All electrons are taken to have one mean free path λ, which isn't calculated. Correlations that make electrons heavier are left out."], "values": {"plasma_frequency_eV": 4.61, "rms_fermi_velocity_1e5_m_per_s": 6.44, "resistivity_times_mean_free_path_1e-16_ohm_m2": 16.2, "lowest_plasma_frequency_eV": 3.93, "highest_plasma_frequency_eV": 4.91, "resistivity_times_mean_free_path_along_best_axis_1e-16_ohm_m2": 13.8, "resistivity_times_mean_free_path_along_worst_axis_1e-16_ohm_m2": 24.9}, "structure": {"cell": {"a": 3.427, "c": 7.992}, "sites": [["Y", "2g", 0, 0, 0.211], ["Ir", "1c", 0.5, 0.5, 0], ["In", "1d", 0.5, 0.5, 0.5]], "relaxed_in": "r²SCAN", "starting_structure": "a calculated one from the Alexandria database"}, "ground_state": {"method": "r²SCAN", "program": "dft", "energy_above_hull_meV_per_atom": 43, "magnetic_order": "none"}, "notes_on_the_results": {"notes": ["The plasma frequency is 4.91 eV in the ab plane and 3.93 along c, with a root mean square of 4.61. On their own k-mesh, these sums have 0.46 states per eV and atom at the Fermi level.", "The resistivity times λ is 13.8 × 10⁻¹⁶ Ω m² in the ab plane and 24.9 along c, with a harmonic mean of 16.2."]}, "run_times": {"this_property": ["r²SCAN single point with band energies, 3 runs (4 atoms, 486 k-points): from 6 s (bands at 90 k-points) to 10 s (bands at 320 k-points) on 4 vCPUs (AMD EPYC), summing to 23 s.", "BoltzTraP2, band interpolation and Boltzmann transport, 2 runs (4 atoms, 5 bands): 9 s (90 irreducible k-points) and 9 s (216 irreducible k-points) on 4 vCPUs (AMD EPYC).", "Together these used 2.7 vCPU-minutes."]}}